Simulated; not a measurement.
{"property": "hyperfine couplings of a paramagnetic defect, as ESR and ENDOR would see them", "host": "α-Al₂O₃", "formula": "Al2O3", "defect": "Mg on a site of Al next to Zn on a site of Al", "symbol": "Mg_Al–Zn_Al", "charge": -1, "spin_S": "1/2", "method": "Every coupling is calculated by DFT, and not measured, in the plane-wave PAW program VASP 6.6.1 (a patched build), with the tensors as in Szász, Hornos, Marsman and Gali (Phys. Rev. B 88, 075202). Each is under its method's name: the screened hybrid HSE06; DD-PBE0, an unscreened hybrid with a share of 1/ε∞ = 0.322 of exact exchange (with ε∞ from r²SCAN in our DFT code); the meta-GGA r²SCAN; or the GGA PBEsol. With less exact exchange a trapped carrier tends to spread further. The cell has 190 sites, on r²SCAN's lattice from our DFT code, with the Γ point alone, a cutoff of 405 eV and the PAW files Al_GW, Mg_pv, O and Zn_GW. The starting structure and the spin came from an earlier search over sites, shapes and spins, in r²SCAN and HSE06 in our DFT code. HSE06 relaxed it at that spin, aiming at forces under 0.05 eV/Å. Each method was then made self-consistent at that one structure and spin, from HSE06's orbitals. The contact term includes VASP's perturbative term for the core's polarisation at O, which VASP finds with a GGA's potential in every method. It leaves out the frozen core's polarisation at Al, Mg and Zn. The calculation is scalar-relativistic, with no spin–orbit coupling, and so has no g shift and no orbital term. It has no vibrations either. Nuclear spins, moments and abundances are from EasySpin's table, after Stone (IAEA INDC(NDS)-0658 and 0650). For Zn the quadrupole moment is from Stone's later table (INDC(NDS)-0833).", "lab_check": "For nuclei other than transition-metal guests' own, the method passed its check against 73 measured couplings of 45 centres: HSE06's median error in a coupling's size was 7%, with 65 within 30%. DD-PBE0's was 7%, r²SCAN's 10% and PBEsol's 19%. HSE06's median error in 16 measured quadrupole couplings' sizes was 8%, and 58 of 71 centres had the point group of their source's model. Signs weren't checked, and many of the measured values were read from abstracts or from others' tables. Another 8 measured centres have no finished calculation.", "known_error": "In tests in HSE06 on a few centres, the largest coupling of the atom with the most spin changed by up to 7% in a cell twice as large (5 centres, in SiC, AlN, Si₃N₄ and HfO₂), by up to 3% with a higher cutoff and finer grids (9 centres), and by under 1% when relaxed further (10). In the first two of those tests, weaker couplings changed by up to 11% and 6%. All of those were at the Γ point. For five more centres in smaller cells of InGaZnO₄, In₂O₃ and ZnO, three of them at a mean-value point, the higher cutoff and finer grids changed none by over 4%. In narrower gaps the spin reaches further, and the errors are larger: for Se⁺ in Si, in PBEsol, 512 sites on a mesh changed the nearest Si's coupling by about 20%, and a weaker one by over a factor of two. Each PAW file was tested on a few small radicals or free ions, against all-electron X2C in PySCF in the same functional, with the coupling's operator by our own code. Each isotope below has VASP's error in a for the worst test with s-like spin, and for the worst with pure p or d spin, whose a comes from polarisation alone, where there was such a test. Those errors are percentages of the all-electron HSE06 value, and a positive one lies on the side away from zero. With p or d spin, much of r²SCAN's and PBEsol's difference from HSE06 in a is this error in the core's treatment, so b and the atoms' spins compare the functionals more fairly. The field gradients weren't tested in that way. Quadrupole couplings of B, Zn, Ga, Ge and In may be somewhat off. Searching 61 defects again, with three times the random moves, found a lower state at 7 of their 183 stable charges (4%).", "definitions": "Couplings are for H = S·A·I, with the state's whole spin S, and include the sign of the isotope's magnetic moment. The isotropic part a is the contact term. The axial part b is half of the dipolar principal value of largest size, so an axial tensor has a + 2b along its axis and a − b across it. At g = 2, 28.0 MHz splits a line by 1 mT. Vzz is the electric field gradient's principal value of largest size, and η is |Vxx − Vyy|/|Vzz|. In the methods other than HSE06, b and Vzz are from the principal values whose axes lie nearest to HSE06's. An atom's spin is the net spin, in electrons, of all the space that is nearer to it than to any other atom, so a vacancy's is shared among its neighbours. The parts by angular momentum are those within its PAW sphere, which misses much of a diffuse orbital and can take in some of a neighbour's. Places are in Å from the defect's middle. They and the axes are in the Cartesian frame of the primitive cell below. A small v is a vacancy.", "notes": ["DD-PBE0 gathers the spin more tightly, and has a force of 0.3 eV/Å at this structure. In a host that screens so weakly HSE06 can still spread a hole too far.", "The a of Zn is rough here, as it leaves out the core's polarisation. VASP's term for that is 12% of it in HSE06, 18% of it in r²SCAN and 30% of it in PBEsol.", "The quadrupole coupling of Al may be somewhat too small, through its PAW file."], "structure_in_HSE06": {"in_words": "One Mg lies on a 6-fold site of Al, with 6 O at 1.93 to 2.09 Å. One Zn lies on a 6-fold site of Al, with 6 O at 1.92 to 2.13 Å. Those two atoms are 3.58 Å apart.", "atoms_as_element_x_y_z_spin": ["Mg -1.20 0.72 -1.11 0.00", "Zn 1.20 -0.72 1.11 0.10", "O 2.96 -0.83 1.88 0.06", "O -0.42 2.29 -0.28 0.00", "O -2.95 0.54 -0.27 0.00", "O 0.40 0.89 1.86 0.04", "O 0.18 -2.19 1.89 0.04", "O -0.27 -0.85 -0.36 0.54", "O -1.93 1.99 -2.55 0.00", "O -1.94 -0.63 -2.51 0.06", "O 0.32 0.65 -2.55 0.00", "O 1.98 -2.00 -0.40 0.07", "O 1.91 0.61 -0.40 0.04"]}, "spin_on_all_atoms_by_element": {"HSE06": {"Al": -0.01, "Mg": 0.0, "O": 0.91, "Zn": 0.1}, "DD-PBE0": {"Al": -0.01, "Mg": 0.0, "O": 0.93, "Zn": 0.09}, "r²SCAN": {"Al": -0.01, "Mg": 0.0, "O": 0.89, "Zn": 0.12}, "PBEsol": {"Al": 0.0, "Mg": 0.0, "O": 0.88, "Zn": 0.13}}, "isotopes": {"⁶⁷Zn": {"I": "5/2", "γ/2π_MHz/T": 2.669, "Q_barn": 0.122, "natural_abundance_percent": 4.1, "tests_on_radicals": {"with s-like spin": {"all_electron_a_in_HSE06_MHz": 577, "VASP's_error_percent": {"HSE06": -2, "r²SCAN": -1, "PBEsol": 0}}, "VASP's_error_in_b_in_HSE06_percent": 3}}, "²⁵Mg": {"I": "5/2", "γ/2π_MHz/T": -2.608, "Q_barn": 0.199, "natural_abundance_percent": 10.0, "tests_on_radicals": {"with s-like spin": {"all_electron_a_in_HSE06_MHz": -177, "VASP's_error_percent": {"HSE06": 0, "r²SCAN": -6, "PBEsol": 0}}, "VASP's_error_in_b_in_HSE06_percent": 1}}, "¹⁷O": {"I": "5/2", "γ/2π_MHz/T": -5.774, "Q_barn": -0.0256, "natural_abundance_percent": 0.038, "tests_on_radicals": {"with s-like spin": {"all_electron_a_in_HSE06_MHz": -275, "VASP's_error_percent": {"HSE06": 3, "r²SCAN": 15, "PBEsol": 6}}, "with pure p spin": {"all_electron_a_in_HSE06_MHz": -58.8, "VASP's_error_percent": {"HSE06": 5, "r²SCAN": 69, "PBEsol": 19}}, "VASP's_error_in_b_in_HSE06_percent": 2}}, "²⁷Al": {"I": "5/2", "γ/2π_MHz/T": 11.103, "Q_barn": 0.1466, "natural_abundance_percent": 100.0, "tests_on_radicals": {"with s-like spin": {"all_electron_a_in_HSE06_MHz": 640, "VASP's_error_percent": {"HSE06": -1, "r²SCAN": -5, "PBEsol": 0}}, "with pure p spin": {"all_electron_a_in_HSE06_MHz": -118, "VASP's_error_percent": {"HSE06": 4, "r²SCAN": 11, "PBEsol": -4}}, "VASP's_error_in_b_in_HSE06_percent": 0}}}, "about_the_shells": "No symmetry was imposed on the runs. The approximate point group has those of the crystal's operations that keep the nearby atoms within 0.07 Å (0.2 Å in a flexible network, if its bonds match), and the main spins and their couplings within 15%, in HSE06 or on a mesh if one was run. Spins and tensors are averaged over it, since the supercell and its k-point often have less symmetry than the defect. Where they split like nuclei by more than that, the group found is too low. A shell is the nuclei of one element that lie about as far from the defect's middle and whose principal values match within about 5% of the largest, by symmetry or by chance. Its values are their mean, and its place, neighbours and axis are those of one of them. Only the defect's own atoms, those with the most spin and the most strongly coupled are given, and none that lies nearly as close to the defect's image in the next cell. The values are for one frozen structure, whose spin can be gathered on fewer atoms than ESR finds. A real centre that hops or tunnels between like distortions shows their average, and one on another of the host's sites may differ.", "approximate_point_group": "C1", "shells": [{"nucleus": "⁶⁷Zn", "count": 1, "role": "the defect's own", "place_Å": "1.20 -0.72 1.11", "from_the_nearest_atom_with_the_most_spin_Å": 2.08, "neighbours": "6 O at 1.92 to 2.13 Å", "spin_on_each_atom": {"HSE06": 0.098, "DD-PBE0": 0.085, "r²SCAN": 0.123, "PBEsol": 0.126}, "spin_in_its_sphere_in_HSE06": {"s": -0.013, "p": -0.015, "d": 0.126}, "isotropic_a_MHz": {"HSE06": -53.2, "DD-PBE0": -54.2, "r²SCAN": -45.3, "PBEsol": -27.2}, "axial_b_MHz": {"HSE06": 14.0, "DD-PBE0": 12.8, "r²SCAN": 15.8, "PBEsol": 15.5}, "principal_values_in_HSE06_MHz": [-69.4, -65.0, -25.3], "axis_of_b_in_HSE06": "0.79 -0.01 0.61", "quadrupole_coupling_eQVzz/h_MHz": {"HSE06": 21.7, "DD-PBE0": 20.8, "r²SCAN": 23.3, "PBEsol": 21.9}, "η_in_HSE06": 0.14}, {"nucleus": "²⁵Mg", "count": 1, "role": "the defect's own", "place_Å": "-1.20 0.72 -1.11", "from_the_nearest_atom_with_the_most_spin_Å": 1.98, "neighbours": "6 O at 1.93 to 2.09 Å", "spin_on_each_atom": {"HSE06": -0.001, "DD-PBE0": -0.001, "r²SCAN": -0.001, "PBEsol": 0.0}, "spin_in_its_sphere_in_HSE06": {"s": -0.001}, "isotropic_a_MHz": {"HSE06": 2.24, "DD-PBE0": 2.4, "r²SCAN": 1.81, "PBEsol": 1.47}, "axial_b_MHz": {"HSE06": -0.39, "DD-PBE0": -0.42, "r²SCAN": -0.3, "PBEsol": -0.29}, "principal_values_in_HSE06_MHz": [2.65, 2.61, 1.47], "axis_of_b_in_HSE06": "-0.47 0.78 -0.40", "quadrupole_coupling_eQVzz/h_MHz": {"HSE06": 4.23, "DD-PBE0": 4.45, "r²SCAN": 3.9, "PBEsol": 3.63}, "η_in_HSE06": 0.94}, {"nucleus": "¹⁷O", "count": 1, "role": "the one with the most spin in HSE06", "place_Å": "-0.26 -0.85 -0.36", "neighbours": "2 Al at 1.86 to 1.97 Å, 1 Mg at 1.98 Å and 1 Zn at 2.08 Å", "spin_on_each_atom": {"HSE06": 0.542, "DD-PBE0": 0.613, "r²SCAN": 0.42, "PBEsol": 0.36}, "spin_in_its_sphere_in_HSE06": {"s": 0.009, "p": 0.459}, "isotropic_a_MHz": {"HSE06": -40.4, "DD-PBE0": -45.8, "r²SCAN": -60.1, "PBEsol": -21.8}, "core's_part_of_a_in_HSE06_MHz": 73.4, "axial_b_MHz": {"HSE06": -87.4, "DD-PBE0": -98.2, "r²SCAN": -68.4, "PBEsol": -57.2}, "principal_values_in_HSE06_MHz": [-215, 47.2, 46.9], "axis_of_b_in_HSE06": "0.64 0.19 0.75", "quadrupole_coupling_eQVzz/h_MHz": {"HSE06": -10.8, "DD-PBE0": -12.3, "r²SCAN": -8.31, "PBEsol": -7.04}, "η_in_HSE06": 0.45}, {"nucleus": "¹⁷O", "count": 1, "place_Å": "2.96 -0.83 1.88", "from_the_nearest_atom_with_the_most_spin_Å": 3.92, "neighbours": "3 Al at 1.83 to 1.94 Å and 1 Zn at 1.92 Å", "spin_on_each_atom": {"HSE06": 0.065, "DD-PBE0": 0.046, "r²SCAN": 0.092, "PBEsol": 0.098}, "spin_in_its_sphere_in_HSE06": {"s": 0.002, "p": 0.057}, "isotropic_a_MHz": {"HSE06": -15.4, "DD-PBE0": -13.5, "r²SCAN": -22.6, "PBEsol": -15.4}, "core's_part_of_a_in_HSE06_MHz": 9.32, "axial_b_MHz": {"HSE06": -11.4, "DD-PBE0": -8.41, "r²SCAN": -15.9, "PBEsol": -16.2}, "principal_values_in_HSE06_MHz": [-38.2, -4.02, -3.93], "axis_of_b_in_HSE06": "0.98 -0.08 0.16", "quadrupole_coupling_eQVzz/h_MHz": {"HSE06": 2.54, "DD-PBE0": 2.39, "r²SCAN": 2.69, "PBEsol": 2.76}, "η_in_HSE06": 0.73}, {"nucleus": "¹⁷O", "count": 1, "place_Å": "1.98 -2.00 -0.40", "from_the_nearest_atom_with_the_most_spin_Å": 2.52, "neighbours": "3 Al at 1.83 to 1.96 Å and 1 Zn at 2.12 Å", "spin_on_each_atom": {"HSE06": 0.074, "DD-PBE0": 0.062, "r²SCAN": 0.085, "PBEsol": 0.09}, "spin_in_its_sphere_in_HSE06": {"s": 0.002, "p": 0.066}, "isotropic_a_MHz": {"HSE06": -9.41, "DD-PBE0": -9.54, "r²SCAN": -12.3, "PBEsol": -6.69}, "core's_part_of_a_in_HSE06_MHz": 10.6, "axial_b_MHz": {"HSE06": -13.0, "DD-PBE0": -11.1, "r²SCAN": -14.3, "PBEsol": -14.5}, "principal_values_in_HSE06_MHz": [-35.4, 3.68, 3.45], "axis_of_b_in_HSE06": "0.66 -0.36 -0.66", "quadrupole_coupling_eQVzz/h_MHz": {"HSE06": 1.76, "DD-PBE0": 1.84, "r²SCAN": 1.53, "PBEsol": 1.47}, "η_in_HSE06": 0.5}, {"nucleus": "¹⁷O", "count": 1, "place_Å": "-1.94 -0.63 -2.51", "from_the_nearest_atom_with_the_most_spin_Å": 2.73, "neighbours": "3 Al at 1.82 to 1.96 Å and 1 Mg at 2.09 Å", "spin_on_each_atom": {"HSE06": 0.056, "DD-PBE0": 0.05, "r²SCAN": 0.068, "PBEsol": 0.074}, "spin_in_its_sphere_in_HSE06": {"s": 0.001, "p": 0.05}, "isotropic_a_MHz": {"HSE06": -7.37, "DD-PBE0": -7.94, "r²SCAN": -10.2, "PBEsol": -4.88}, "core's_part_of_a_in_HSE06_MHz": 8.12, "axial_b_MHz": {"HSE06": -9.89, "DD-PBE0": -9.08, "r²SCAN": -11.5, "PBEsol": -11.8}, "principal_values_in_HSE06_MHz": [-27.2, 2.53, 2.51], "axis_of_b_in_HSE06": "0.60 -0.08 0.80", "quadrupole_coupling_eQVzz/h_MHz": {"HSE06": -1.75, "DD-PBE0": -1.79, "r²SCAN": -1.6, "PBEsol": -1.53}, "η_in_HSE06": 0.9}, {"nucleus": "¹⁷O", "count": 1, "place_Å": "0.18 -2.19 1.89", "from_the_nearest_atom_with_the_most_spin_Å": 2.66, "neighbours": "3 Al at 1.82 to 1.92 Å and 1 Zn at 1.95 Å", "spin_on_each_atom": {"HSE06": 0.039, "DD-PBE0": 0.038, "r²SCAN": 0.037, "PBEsol": 0.035}, "spin_in_its_sphere_in_HSE06": {"s": 0.001, "p": 0.036}, "isotropic_a_MHz": {"HSE06": -6.54, "DD-PBE0": -7.97, "r²SCAN": -6.5, "PBEsol": -3.85}, "core's_part_of_a_in_HSE06_MHz": 5.75, "axial_b_MHz": {"HSE06": -7.3, "DD-PBE0": -7.33, "r²SCAN": -6.82, "PBEsol": -6.05}, "principal_values_in_HSE06_MHz": [-21.1, 0.82, 0.7], "axis_of_b_in_HSE06": "0.35 0.77 -0.53", "quadrupole_coupling_eQVzz/h_MHz": {"HSE06": 2.51, "DD-PBE0": 2.54, "r²SCAN": 2.34, "PBEsol": 2.28}, "η_in_HSE06": 0.62}, {"nucleus": "²⁷Al", "count": 1, "place_Å": "-1.21 -2.15 0.58", "from_the_nearest_atom_with_the_most_spin_Å": 1.86, "neighbours": "6 O at 1.86 to 1.97 Å", "spin_on_each_atom": {"HSE06": -0.004, "DD-PBE0": -0.005, "r²SCAN": -0.003, "PBEsol": -0.002}, "spin_in_its_sphere_in_HSE06": {"s": -0.002, "p": -0.003, "d": -0.001}, "isotropic_a_MHz": {"HSE06": -15.3, "DD-PBE0": -16.9, "r²SCAN": -12.9, "PBEsol": -10.5}, "axial_b_MHz": {"HSE06": 0.82, "DD-PBE0": 0.93, "r²SCAN": 0.56, "PBEsol": 0.55}, "principal_values_in_HSE06_MHz": [-16.3, -15.9, -13.6], "axis_of_b_in_HSE06": "0.51 0.70 -0.50", "quadrupole_coupling_eQVzz/h_MHz": {"HSE06": -1.68, "DD-PBE0": -1.91, "r²SCAN": -1.29, "PBEsol": -1.16}, "η_in_HSE06": 0.46}], "agreement_between_methods": {"about": "Each is against HSE06. The overlap is 1 − Σ|s − s′|/Σ(|s| + |s′|) over all atoms, and is 1 where their spins are the same. The counts and the mean are over the shells above that have a principal value of 5 MHz or more in HSE06, and the mean is of the changes' sizes, in the principal value whose axis lies nearest to that of HSE06's largest.", "DD-PBE0": {"overlap_of_the_atoms'_spins": 0.93, "shells_with_the_same_sign_of_a": "7 of 7", "same_strongest_shell": true, "mean_change_in_the_largest_principal_value_percent": 9}, "r²SCAN": {"overlap_of_the_atoms'_spins": 0.88, "shells_with_the_same_sign_of_a": "7 of 7", "same_strongest_shell": true, "mean_change_in_the_largest_principal_value_percent": 17}, "PBEsol": {"overlap_of_the_atoms'_spins": 0.81, "shells_with_the_same_sign_of_a": "7 of 7", "same_strongest_shell": true, "mean_change_in_the_largest_principal_value_percent": 22}}, "host_crystal": {"space_group": "R-3c", "primitive_cell_Å": ["-4.7596 0.0000 0.0000", "2.3798 -4.1219 0.0000", "-2.3798 1.3740 4.3321"], "supercell_matrix": [[-2, -3, -1], [0, 2, -1], [3, 0, -1]], "nearest_image_Å": 12.7}, "run_times": ["a rough start in PBEsol or PBEsol+U, an HSE06 relaxation, and the couplings in HSE06 and then in the three other methods, in VASP (190 atoms): 3,977 s on 16 vCPUs (Intel Xeon)."]}